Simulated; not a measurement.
{"material": "amorphous SiO₂/largely crystalline HfO₂ with an oxide layer of 75% Sm and 25% Ta", "family": "dipole layers between amorphous silica and largely crystalline hafnia", "design": {"dopant": "Sm", "codopant": "Ta", "share": 25}, "added_cations_1e14_per_cm2": {"Sm": 5.44, "Ta": 1.81}, "method": "Learned potentials made this structure. NEP89 quenched the two films, and PET-MAD relaxed them, and then, with every mass set to 25 u, melted the middle of the stack at 5000 K, held it at 3200 K for 4.5 ps, cooled it to 1400 K in 9 ps and then to 100 K, and relaxed it. r²SCAN in our DFT code at 500 eV (PAW, Γ point, dipole correction) then relaxed it for up to 12 steps, towards 0.12 eV/Å. Atoms tagged 0 stayed where the potentials put them, and those tagged 2 moved as one body. The undoped stacks' and crystalline oxides' values were calculated beforehand in our DFT code, with the same PAW files. A threshold shift is the vacuum step of a blank, which is the same stack with a layer of HfO₂, less this stack's. The learned potential is poor for open 4f shells, so it melted Y in place of Sm, and only the DFT relaxation tells the two apart. There Sm is trivalent, with its 4f electrons held in the core, so their levels are left out of the gap.", "check_against_measurements": "This method missed its check: for six elements, differences between mean shifts were 0.32 V off, where 0.25 was allowed and predicting no change gives 0.44. That supports a large change's direction, and not its size. The other quantities are unchecked. No measured shift was compared for Sm.", "limits": "There is no silicon channel, gate metal or fixed charge, and the layer was put at the interface by hand. The potentials have no explicit long-range electrostatics. PET-MAD's energies favour large dipoles more than r²SCAN's do, so it probably exaggerates differences between layers. The slab's free faces can set its gap. The melt's height is fixed by an assumed volume for each oxide, which the added thickness mostly repeats.", "note": "This is one small glass. Its step scatters from glass to glass by 0.6 to 1.2 V, depending on the layer, so only the mean of many is a prediction. A state's shares are as our DFT code divides it among the atoms, and another division would give other shares.", "caution": "Some of these results are doubtful; see the notes after them.", "zero_of_the_shifts": "The blank only adds HfO₂ to HfO₂, which should shift nothing, yet its vacuum step lies 0.26 ± 0.05 V from that of the stack with no layer, for an unknown cause. So the zero of these shifts is unsure by about that much, and those from the blank were mostly more negative than the measured ones.", "threshold_shift_of_all_cells_V": {"mean": -0.351, "standard_error": 0.07, "cells": 128, "mean_from_the_stack_with_no_layer": -0.087}, "r2SCAN": {"vacuum_step_hafnia_less_silica_eV": -0.562, "slab_gap_eV": 4.374, "highest_filled_state_shares": {"Si": 0.0, "O": 0.95, "Hf": 0.02, "Sm": 0.02, "Ta": 0.0}, "lowest_empty_state_shares": {"Si": 0.01, "O": 0.41, "Hf": 0.21, "Sm": 0.12, "Ta": 0.26}, "threshold_shift_V": -1.271, "largest_force_left_eV_per_angstrom": 0.095, "dopants": {"Sm": {"effective_coordination_number": 5.12, "oxygen_bond_angstrom": 2.321, "share_of_its_oxygens_on_Si": 0.54, "share_of_its_oxygens_on_Hf": 0.33}, "Ta": {"effective_coordination_number": 4.15, "oxygen_bond_angstrom": 1.879, "share_of_its_oxygens_on_Si": 0.11, "share_of_its_oxygens_on_Hf": 0.44}}, "Si_O_Si_bridges": 42, "oxygens_on_one_Si": 12, "O_O_bonds": 0}, "structure_from_the_learned_potentials": {"cell_angstrom": [10.5, 10.5, 30.0], "elements": "Si O O O O Si O Si O O O O O O O O Si O O O O Si Si O Si Si Si Si O O O O O O O O O Si O O O Si Si O O O Si O Si Si Si Si O O Si O O O O O O O Si Si O O Si Si O Si O O Hf O O O Hf O O Hf O Hf Hf Hf O O O Hf Hf Hf O O O O O O O O O O O Hf O Hf Hf O O O Hf Hf O Hf O Hf O O O O O Hf Hf O O O O O Hf O O O O Hf Hf O Hf O O O O O O O Hf Hf O O O O Sm O Sm Ta O Sm O Sm Sm O O O O Sm O Ta O O", "tags": "1111100110011010000000000111011101111111110010011001101101101011000000012121111111212112121212121221222211211111112122222122211122122111222212221111111111111111111111", "positions_angstrom": [[1.098, 9.181, 13.331], [6.86, 4.765, 11.954], [7.819, 7.857, 13.18], [2.353, 9.25, 12.286], [4.074, 0.043, 10.586], [8.188, 0.898, 7.007], [1.486, 5.811, 5.358], [2.634, 10.477, 11.266], [1.056, 6.356, 12.406], [5.612, 6.841, 7.354], [10.018, 4.666, 8.617], [8.575, 3.343, 10.576], [1.045, 1.035, 18.739], [2.063, 1.444, 7.978], [8.608, 9.023, 10.702], [3.98, 1.221, 6.029], [5.26, 0.381, 6.6], [0.76, 6.857, 7.673], [5.217, 0.581, 8.2], [10.128, 4.132, 6.111], [8.543, 2.496, 7.333], [6.962, 6.324, 8.153], [1.515, 7.2, 6.267], [6.756, 0.891, 6.195], [4.861, 9.972, 9.309], [1.309, 6.406, 14.011], [10.042, 2.685, 10.855], [1.155, 1.576, 13.112], [9.312, 0.175, 6.032], [7.641, 4.753, 14.384], [9.235, 5.814, 11.102], [2.6, 6.592, 17.154], [3.102, 7.544, 6.481], [1.124, 0.184, 14.02], [7.901, 10.45, 12.782], [2.835, 5.874, 14.376], [6.237, 9.416, 9.918], [8.39, 4.264, 17.308], [1.55, 10.288, 10.102], [10.487, 1.783, 9.577], [6.958, 5.466, 9.564], [7.725, 1.094, 13.891], [1.259, 4.335, 6.071], [4.125, 8.691, 8.616], [1.32, 5.906, 9.975], [7.865, 5.227, 7.287], [2.407, 1.551, 6.348], [3.345, 8.003, 19.177], [0.349, 5.551, 11.221], [0.943, 5.465, 8.494], [9.067, 4.085, 7.366], [7.725, 9.152, 9.356], [9.565, 3.579, 16.454], [0.387, 9.993, 7.897], [8.553, 9.015, 12.353], [2.365, 1.38, 12.048], [1.448, 0.438, 5.652], [10.26, 1.789, 12.235], [7.322, 2.478, 13.133], [7.754, 7.709, 8.586], [0.488, 3.93, 11.37], [8.077, 10.421, 8.352], [7.911, 4.872, 10.752], [6.625, 3.948, 13.344], [0.643, 8.482, 5.714], [5.111, 9.277, 6.275], [0.287, 9.986, 6.274], [4.492, 8.036, 7.159], [2.027, 2.975, 5.614], [0.948, 0.635, 8.898], [1.867, 4.512, 7.574], [0.211, 5.534, 14.704], [8.443, 9.76, 23.104], [8.709, 6.215, 20.897], [4.562, 9.754, 24.59], [6.365, 4.486, 19.222], [10.214, 1.041, 20.455], [4.845, 5.239, 16.109], [5.943, 2.651, 20.858], [2.332, 6.147, 19.154], [7.753, 5.75, 17.148], [4.804, 7.997, 20.548], [0.608, 0.999, 24.201], [2.314, 9.808, 19.106], [7.328, 1.012, 22.82], [8.774, 7.956, 18.978], [8.768, 1.034, 19.022], [5.86, 1.006, 24.214], [7.354, 6.268, 19.327], [3.2, 6.245, 23.11], [3.436, 9.808, 20.953], [1.753, 9.747, 24.628], [3.448, 6.188, 20.969], [4.562, 6.248, 24.591], [7.88, 9.61, 17.309], [1.754, 6.244, 24.628], [3.541, 1.044, 18.998], [7.007, 6.26, 24.642], [1.757, 2.745, 24.627], [0.774, 9.768, 20.631], [4.612, 4.504, 22.626], [0.61, 7.997, 24.205], [4.608, 1.002, 22.629], [0.609, 4.497, 24.204], [2.263, 2.822, 19.06], [0.682, 8.346, 18.494], [4.565, 2.756, 24.583], [5.95, 6.301, 20.812], [7.349, 2.667, 19.458], [10.162, 8.07, 20.504], [0.766, 6.393, 20.55], [4.789, 0.974, 20.535], [2.406, 2.864, 17.039], [10.198, 4.522, 20.473], [9.855, 1.011, 22.617], [3.448, 2.779, 20.93], [9.86, 8.005, 22.621], [4.612, 7.996, 22.632], [9.812, 9.76, 24.575], [5.859, 4.507, 24.216], [8.445, 6.26, 23.11], [9.291, 7.646, 15.854], [7.33, 8.008, 22.824], [7.008, 2.758, 24.636], [7.005, 9.758, 24.633], [8.711, 9.718, 20.939], [4.838, 4.487, 20.568], [6.233, 7.992, 18.965], [2.081, 0.997, 22.813], [9.814, 6.255, 24.583], [8.74, 2.785, 20.971], [8.443, 2.761, 23.105], [3.198, 9.748, 23.111], [2.938, 9.82, 17.119], [7.38, 9.721, 19.371], [3.587, 4.543, 18.99], [9.857, 4.508, 22.62], [2.086, 7.995, 22.82], [7.33, 4.514, 22.825], [2.082, 4.496, 22.814], [0.76, 2.758, 20.635], [9.816, 2.756, 24.577], [5.861, 8.004, 24.218], [3.198, 2.748, 23.106], [5.113, 3.818, 13.751], [10.318, 10.3, 16.563], [8.85, 4.374, 18.919], [3.825, 1.246, 15.342], [8.501, 1.187, 16.687], [7.352, 2.984, 17.377], [1.782, 0.926, 16.273], [3.849, 6.682, 15.833], [1.046, 4.546, 18.928], [3.562, 3.424, 15.149], [6.236, 0.901, 18.88], [9.711, 3.708, 14.343], [4.982, 10.31, 16.311], [5.941, 9.734, 20.801], [1.424, 8.01, 14.402], [6.803, 0.66, 15.17], [10.161, 9.009, 12.684], [7.399, 6.874, 15.062], [9.122, 1.529, 14.633], [9.653, 8.708, 17.257], [5.168, 8.068, 15.606], [1.394, 2.732, 14.198]]}, "structure_after_r2SCAN": {"cell_angstrom": [10.5, 10.5, 30.0], "elements": "Si O O O O Si O Si O O O O O O O O Si O O O O Si Si O Si Si Si Si O O O O O O O O O Si O O O Si Si O O O Si O Si Si Si Si O O Si O O O O O O O Si Si O O Si Si O Si O O Hf O O O Hf O O Hf O Hf Hf Hf O O O Hf Hf Hf O O O O O O O O O O O Hf O Hf Hf O O O Hf Hf O Hf O Hf O O O O O Hf Hf O O O O O Hf O O O O Hf Hf O Hf O O O O O O O Hf Hf O O O O Sm O Sm Ta O Sm O Sm Sm O O O O Sm O Ta O O", "tags": "1111100110011010000000000111011101111111110010011001101101101011000000012121111111212112121212121221222211211111112122222122211122122111222212221111111111111111111111", "positions_angstrom": [[1.044, 9.148, 13.321], [6.806, 4.674, 11.94], [7.736, 7.882, 13.181], [2.308, 9.208, 12.283], [4.06, 0.01, 10.597], [8.188, 0.898, 7.007], [1.486, 5.811, 5.358], [2.618, 10.448, 11.283], [1.012, 6.263, 12.453], [5.612, 6.841, 7.354], [10.018, 4.666, 8.617], [8.546, 3.305, 10.56], [0.796, 0.992, 18.894], [2.063, 1.444, 7.978], [8.59, 9.026, 10.704], [3.98, 1.221, 6.029], [5.26, 0.381, 6.6], [0.76, 6.857, 7.673], [5.217, 0.581, 8.2], [10.128, 4.132, 6.111], [8.543, 2.496, 7.333], [6.962, 6.324, 8.153], [1.515, 7.2, 6.267], [6.756, 0.891, 6.195], [4.861, 9.972, 9.309], [1.237, 6.38, 14.061], [10.013, 2.646, 10.846], [1.097, 1.542, 13.122], [9.312, 0.175, 6.032], [7.45, 4.815, 14.414], [9.202, 5.753, 11.136], [2.441, 6.517, 17.303], [3.102, 7.544, 6.481], [1.05, 0.143, 14.014], [7.895, 10.47, 12.778], [2.764, 5.9, 14.464], [6.234, 9.411, 9.906], [8.148, 4.267, 17.453], [1.555, 10.288, 10.094], [10.461, 1.764, 9.554], [6.954, 5.46, 9.562], [7.71, 1.052, 13.95], [1.259, 4.335, 6.071], [4.125, 8.691, 8.616], [1.287, 5.901, 9.987], [7.865, 5.227, 7.287], [2.407, 1.551, 6.348], [3.103, 7.966, 19.357], [0.323, 5.5, 11.231], [0.943, 5.465, 8.494], [9.067, 4.085, 7.366], [7.724, 9.152, 9.356], [9.296, 3.607, 16.541], [0.387, 9.993, 7.897], [8.508, 9.011, 12.356], [2.331, 1.338, 12.081], [1.448, 0.438, 5.652], [10.219, 1.747, 12.219], [7.367, 2.508, 13.264], [7.754, 7.709, 8.586], [0.48, 3.88, 11.321], [8.077, 10.421, 8.352], [7.873, 4.826, 10.76], [6.531, 3.929, 13.37], [0.643, 8.482, 5.714], [5.111, 9.277, 6.275], [0.287, 9.986, 6.274], [4.492, 8.036, 7.159], [2.027, 2.975, 5.614], [0.948, 0.635, 8.898], [1.867, 4.512, 7.574], [0.155, 5.523, 14.788], [8.198, 9.727, 23.267], [8.47, 6.174, 21.054], [4.317, 9.72, 24.754], [6.134, 4.461, 19.404], [9.975, 0.994, 20.623], [4.737, 5.314, 16.173], [5.707, 2.6, 20.996], [2.093, 6.111, 19.315], [7.511, 5.75, 17.32], [4.568, 7.973, 20.715], [0.363, 0.966, 24.364], [2.071, 9.764, 19.266], [7.083, 0.978, 22.984], [8.534, 7.923, 19.157], [8.514, 0.99, 19.206], [5.615, 0.973, 24.378], [7.108, 6.246, 19.498], [2.955, 6.212, 23.273], [3.197, 9.785, 21.104], [1.508, 9.714, 24.792], [3.212, 6.152, 21.126], [4.318, 6.215, 24.755], [7.658, 9.525, 17.447], [1.51, 6.211, 24.792], [3.307, 1.0, 19.124], [6.763, 6.227, 24.806], [1.513, 2.712, 24.791], [0.536, 9.721, 20.788], [4.368, 4.471, 22.79], [0.366, 7.964, 24.369], [4.364, 0.968, 22.792], [0.365, 4.464, 24.368], [2.013, 2.785, 19.213], [0.46, 8.25, 18.668], [4.32, 2.723, 24.747], [5.713, 6.282, 20.978], [7.113, 2.639, 19.607], [9.927, 8.018, 20.682], [0.531, 6.35, 20.729], [4.538, 0.945, 20.685], [2.171, 2.85, 17.196], [9.956, 4.484, 20.638], [9.61, 0.978, 22.78], [3.206, 2.734, 21.082], [9.615, 7.972, 22.785], [4.368, 7.963, 22.795], [9.568, 9.727, 24.738], [5.614, 4.474, 24.38], [8.201, 6.227, 23.273], [9.156, 7.547, 16.004], [7.086, 7.975, 22.987], [6.763, 2.725, 24.8], [6.76, 9.725, 24.797], [8.478, 9.682, 21.104], [4.597, 4.456, 20.731], [5.984, 7.972, 19.126], [1.837, 0.964, 22.976], [9.569, 6.222, 24.746], [8.493, 2.768, 21.126], [8.199, 2.728, 23.269], [2.954, 9.714, 23.275], [2.736, 9.732, 17.282], [7.152, 9.689, 19.538], [3.352, 4.507, 19.154], [9.612, 4.475, 22.784], [1.841, 7.962, 22.983], [7.085, 4.48, 22.989], [1.837, 4.463, 22.978], [0.514, 2.715, 20.792], [9.571, 2.723, 24.74], [5.616, 7.971, 24.382], [2.953, 2.715, 23.27], [5.02, 3.733, 13.743], [10.119, 10.177, 16.726], [8.625, 4.327, 19.058], [3.714, 1.238, 15.528], [8.331, 1.164, 16.811], [7.106, 2.988, 17.527], [1.579, 0.88, 16.362], [3.675, 6.729, 15.978], [0.805, 4.512, 19.095], [3.437, 3.444, 15.264], [5.987, 0.847, 18.969], [9.545, 3.703, 14.377], [4.88, 10.329, 16.64], [5.716, 9.724, 20.959], [1.34, 7.993, 14.412], [6.733, 0.616, 15.181], [10.116, 8.954, 12.667], [7.169, 6.943, 15.149], [9.117, 1.427, 14.712], [9.439, 8.608, 17.422], [5.004, 8.102, 15.771], [1.312, 2.697, 14.212]]}, "notes_on_the_results": {"known_limit": "Where our DFT code holds a lanthanide's 4f shell in the core, it uses pslibrary's PAW files with an added f projector. That projector was set by agreement with VASP, so a repeat in VASP isn't wholly independent. "}, "run_times": ["melt and quench of 2 cells with the learned potential PET-MAD, 64 runs (166 atoms): 3,091 to 5,809 s each on 4 vCPUs (AMD EPYC, Intel Xeon).", "r²SCAN relaxation in our DFT code, 128 runs (166 atoms): 147 to 1,119 s each on 16 vCPUs (AMD EPYC, Intel Xeon).", "HSE06 single point in our DFT code, 4 runs (166 atoms): 480 to 665 s each on 16 vCPUs (AMD EPYC)."]}